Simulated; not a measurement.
{"formula": "LiGaSnSe4", "space_group": "I-4", "property": "electric field gradients and quadrupole couplings", "method": {"name": "r²SCAN+rVV10", "program": "dft", "known_error": "In our tests on 74 crystals, 83 quadrupole couplings of various elements lay typically 10% from the measured ones, and within 25% four times in five, though small ones can be far off."}, "notes": ["The gradients are for atoms at rest. Vzz is the tensor's principal value of largest size. A coupling is the size of eQVzz/h, for the isotope's tabulated quadrupole moment Q (Stone, IAEA, INDC(NDS)-0833, 2021).", "Spin–orbit coupling is left out, which can move the gradients at and beside Sn. In our tests it moved some heavy elements' by next to nothing, and Bi's in Bi₂Se₃ by over half.", "The remaining notes are on the crystal's structure and ground state.", "The gap in r²SCAN+rVV10 is typically 20 to 30% too narrow, by our tests.", "With spin–orbit coupling a gap in r²SCAN+rVV10 is usually too narrow, so it needn't be nearer the real one than the gap without."], "structure": {"cell": {"a": 5.821, "c": 10.772}, "sites": [["Li", "2a", 0, 0, 0], ["Ga", "2c", 0, 0.5, 0.25], ["Sn", "2b", 0, 0, 0.5], ["Se", "8g", 0.245, 0.2547, 0.639]], "relaxed_in": "r²SCAN+rVV10", "starting_structure": "a calculated one, made by putting other elements into a structure from the Materials Project or the Crystallography Open Database and relaxing it with the learned potential PET-OMat"}, "values": {"sites": {"Li": {"Vzz_1e21_V_per_m2": 0.036, "asymmetry": 0.0, "isotope": "7Li", "quadrupole_coupling_size_MHz": 0.035, "highest_NQR_line_MHz": 0.018}, "Ga": {"Vzz_1e21_V_per_m2": 1.63, "asymmetry": 0.0, "Vzz_axis": "along c", "isotope": "69Ga", "quadrupole_coupling_size_MHz": 6.74, "highest_NQR_line_MHz": 3.37}, "Sn": {"Vzz_1e21_V_per_m2": -0.28, "asymmetry": 0.0}, "Se": {"Vzz_1e21_V_per_m2": -31.0, "asymmetry": 0.78}}}, "ground_state": {"method": "r²SCAN+rVV10", "program": "dft", "energy_above_hull_meV_per_atom": 25, "magnetic_order": "none"}, "notes_on_the_results": {"notes": ["By Löwdin's projections, Ga's p orbital along the axis of Vzz holds 0.59 electrons, and the two across it 0.59 each on average. These counts move charge from anions to cations, so they compare only between sites with like neighbours, and to about 0.03 electron. In our tests an imbalance of under 0.2 electron followed the gradient poorly."]}, "run_times": {"this_property": ["r²SCAN+rVV10 single point with electric field gradients (7 atoms, 200 k-points): 29 s on 4 vCPUs (Intel Xeon).", "r²SCAN+rVV10 single point (7 atoms, 200 k-points): 45 s on 4 vCPUs (Intel Xeon).", "Together these used 4.9 vCPU-minutes."]}}